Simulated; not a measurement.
{"formula": "Hf2Zr3Zn3", "space_group": "Immm", "property": "relaxed structure and formation energy", "method": {"name": "r²SCAN", "program": "dft", "known_error": "On alloys and other crystals with few anions or none in our tests, it missed measured formation enthalpies by 0.05 eV per atom and volumes by 1.5% on average. Its competing phases and elements may have used any of our builds. Put on one zero, their energies agreed within 0.13 meV per atom in nine of ten, but about one magnetic run in fifty ended in another state."}, "notes": ["A learned potential took the relaxation's first steps, and DFT finished it. No distortion of lower symmetry was looked for, except any that an order of spins or orbitals brings, so the crystal may be unstable against one.", "The values with spin–orbit coupling rest on a further run, with no atom moved. All the others leave it out.", "The hull is built from a list of measured and predicted phases of these elements, in the same method. Most of those were relaxed by a learned potential and then loosely by DFT, which in a few left the potential's cell as it was.", "In our tests the cohesive energies of 22 transition metals missed by 0.4 eV per atom on average, and a compound carries its elements' errors in proportion.", "The states at the Fermi level are averaged over about 0.1 eV.", "A label such as Zr1 counts that element's sites, in the structure's order.", "The formation energy is relative to hcp Hf, ω-Zr (lower in r²SCAN than its usual form) and hcp Zn.", "Our list of phases has no other structure of this formula, so none was compared."], "structure": {"cell": {"a": 3.266, "b": 4.878, "c": 19.562}, "sites": [["Hf", "4i", 0, 0, 0.233], ["Zr", "2a", 0, 0, 0], ["Zr", "4j", 0.5, 0, 0.3765], ["Zn", "2c", 0.5, 0.5, 0], ["Zn", "4j", 0.5, 0, 0.1162]], "relaxed_in": "r²SCAN", "before_relaxation": {"source": "a calculated one from the Alexandria database", "space_group": "Immm", "cell": {"a": 3.275, "b": 4.908, "c": 19.653}, "sites": [["Hf", "4i", 0, 0, 0.2341], ["Zr", "2a", 0, 0, 0], ["Zr", "4j", 0.5, 0, 0.3758], ["Zn", "2c", 0.5, 0.5, 0], ["Zn", "4j", 0.5, 0, 0.1167]]}}, "values": {"formation_energy_eV_per_atom": -0.195, "energy_above_hull_meV_per_atom": 47, "cohesive_energy_eV_per_atom": 4.47, "band_gap_eV": 0.0, "states_at_fermi_level_per_eV_per_atom": 0.59, "unenhanced_sommerfeld_coefficient_mJ_per_K2_per_mol_of_atoms": 1.39, "density_g_per_cm3": 8.81, "volume_Å3_per_atom": 19.48, "magnetic_order": "none", "formation_energy_with_spin_orbit_eV_per_atom": -0.198, "band_gap_with_spin_orbit_eV": 0.0, "states_at_fermi_level_with_spin_orbit_per_eV_per_atom": 0.57, "dimensions_of_bonding": 3, "is_polar": false, "nearest_neighbours_Å": {"Zr–Zn": 2.8, "Hf–Zn": 2.81}, "neighbours": {"Hf": "2 Zn at 2.81 Å, 6 Hf (4 at 3.01 and 2 at 3.27 Å) and 4 Zr at 3.25 Å [anticuboctahedron]", "Zr1": "8 Zn (4 at 2.80 and 4 at 2.94 Å) and 6 Zr (2 at 3.27 and 4 at 3.43 Å)", "Zr2": "6 Zn (2 at 2.92 and 4 at 2.94 Å), 4 Hf at 3.25 Å and 4 Zr (2 at 3.27 and 2 at 3.43 Å)", "Zn1": "8 Zr (4 at 2.92 and 4 at 2.94 Å) and 6 Zn (2 at 3.27 and 4 at 3.33 Å)", "Zn2": "6 Zr (2 at 2.80 and 4 at 2.94 Å), 2 Hf at 2.81 Å and 4 Zn (2 at 3.27 and 2 at 3.33 Å)"}, "lowest_mixture_of_other_formulas": [{"formula": "ZrZn", "space_group": "Pm-3m", "share_of_atoms": 0.55, "formation_energy_eV_per_atom": -0.322, "structure_is_from": "the Materials Project"}, {"formula": "Hf2Zn", "space_group": "I4/mmm", "share_of_atoms": 0.3, "formation_energy_eV_per_atom": -0.202, "structure_is_from": "the Materials Project"}, {"formula": "HfZr2", "space_group": "P6/mmm", "share_of_atoms": 0.15, "formation_energy_eV_per_atom": -0.03, "structure_is_from": "OQMD"}], "energy_above_that_mixture_meV_per_atom": 47}, "notes_on_the_results": {"notes": ["No lower state came from starting with parallel or opposed spins."]}, "run_times": {"relaxation_and_ground_state": ["The learned potential PET-MAD, first guess at the structure, which DFT may not use (8 atoms): 11 s on 4 vCPUs (AMD EPYC).", "r²SCAN single point, 8 runs (8 atoms): from 10 s (64 k-points, spin-polarised) to 33 s (288 k-points, spin-polarised, light settings) on 4 vCPUs (AMD EPYC), summing to 2.5 min.", "r²SCAN single point, 4 runs (16 atoms, spin-polarised, light settings): from 18 s (144 k-points) to 23 s (120 k-points) on 16 vCPUs (AMD EPYC), summing to 79 s.", "r²SCAN relaxation (8 atoms, 336 k-points, 6 steps): 18 s on 16 vCPUs (AMD EPYC).", "r²SCAN single point with band energies (8 atoms, 336 k-points, bands at 229 k-points): 12 s on 16 vCPUs (Intel Xeon).", "r²SCAN single point with density of states (8 atoms, 120 k-points, 960-point k-mesh for the density of states): 18 s on 4 vCPUs (AMD EPYC).", "r²SCAN+SOC single point with density of states (8 atoms, 120 k-points, 960-point k-mesh for the density of states): 24 s on 16 vCPUs (AMD EPYC).", "Together these used 47 vCPU-minutes."]}}